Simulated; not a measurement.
{"formula": "PbTe", "space_group": "Fm-3m", "property": "phonon spectrum", "method": {"name": "harmonic phonons by finite displacements in r²SCAN+rVV10", "program": "The DFT code for the forces and phonopy 4.13 for the interpolation, with our own scripts for the force constants and sums", "known_error": "In our tests of r²SCAN on insulators without moments, the highest optical frequency at Γ, without any longitudinal shift, was typically 1.3% from the measured one (91 crystals) and the entropy at 298 K 1.2% (62), with nine in ten within about 6 and 4%, but one soft polar mode was 30% too low."}, "notes": ["The force constants are from frozen waves at 11 distinct wavevectors, on a superlattice that is at least 22 Å across.", "The LO–TO splitting is from Born charges and ε∞ found by perturbation theory with r²SCAN.", "The optical frequencies at Γ are without the shift of the longitudinal modes.", "The sums over the modes are given whether or not the crystal survives to each temperature, and leave out anharmonicity and thermal expansion.", "An instability between the calculated wavevectors could be missed, as could a weak one to a uniform strain.", "The Debye temperature is that of a Debye spectrum with the same mean frequency, and can lie far from the usual one, which rests on the sound waves.", "The dispersion's lines are in the reciprocal axes of the conventional cell, and run from Γ up to the wave that doubles the primitive cell. A point with * is interpolated, which is least sure for the lowest branches, and can make a real mode imaginary. At ζ = 0 the longitudinal modes have their shift for that direction.", "The vibrations are calculated without spin–orbit coupling, which can shift them with such heavy atoms.", "The remaining notes are on the crystal's structure and ground state.", "The ground state's two gaps alone don't show whether spin–orbit coupling has inverted the bands.", "Without spin–orbit coupling, the gap in r²SCAN+rVV10 of a compound of Pb, Bi or Po can be far wider than the real one, as it is in PbTe and Bi₂Te₃.", "With spin–orbit coupling a gap in r²SCAN+rVV10 is usually too narrow, unless the bands are inverted, so it needn't be nearer the real one than the gap without."], "values": {"has_imaginary_modes": false, "highest_frequency_cm-1": 124, "optical_frequencies_at_gamma_cm-1": [33, 33, 33], "highest_longitudinal_frequency_at_gamma_cm-1": 118, "frequencies_at_zone_boundary_cm-1": {"X": [25, 25, 34, 67, 67, 77], "L": [55, 55, 92, 98, 98, 109]}, "dispersion_cm-1": {"(ζ, 0, 0)": {"ζ = 0": [0, 0, 0, 33, 33, 118], "ζ = 1/4*": [14, 14, 45, 46, 46, 124], "ζ = 1/2": [23, 23, 60, 60, 71, 103], "ζ = 3/4*": [26, 26, 55, 65, 65, 89], "ζ = 1": [25, 25, 34, 67, 67, 77]}, "(ζ, ζ, 0)": {"ζ = 0": [0, 0, 0, 33, 33, 118], "ζ = 1/4": [20, 35, 52, 57, 85, 119], "ζ = 1/2": [33, 52, 70, 81, 96, 106], "ζ = 3/4": [36, 41, 57, 75, 85, 98], "ζ = 1": [25, 25, 34, 67, 67, 77]}, "(ζ, ζ, ζ)": {"ζ = 0": [0, 0, 0, 33, 33, 118], "ζ = 1/8*": [20, 20, 31, 59, 59, 118], "ζ = 1/4*": [37, 37, 59, 86, 86, 121], "ζ = 3/8*": [50, 50, 79, 96, 96, 119], "ζ = 1/2": [55, 55, 92, 98, 98, 109]}}, "density_of_states": {"bin_width_cm-1": 10, "percent_of_modes": [0, 1, 5, 13, 13, 8, 11, 14, 10, 14, 9, 4, 0]}, "mean_frequency_cm-1": 69, "mean_frequency_by_element_cm-1": {"Pb": 54, "Te": 84}, "debye_temperature_of_the_mean_frequency_K": 132, "widest_gap_cm-1": 0, "zero_point_energy_meV_per_atom": 12.8, "vibrational_free_energy_meV_per_atom": {"50 K": 10, "100 K": -1, "200 K": -40, "298 K": -91, "600 K": -293, "1000 K": -620}, "vibrational_entropy_J_per_K_mol_atoms": {"50 K": 14.1, "100 K": 28.5, "200 K": 44.9, "298 K": 54.7, "600 K": 72.1, "1000 K": 84.8}, "isochoric_heat_capacity_J_per_K_mol_atoms": {"50 K": 17.9, "100 K": 22.8, "200 K": 24.4, "298 K": 24.7, "600 K": 24.9, "1000 K": 24.9}, "isochoric_specific_heat_at_298_K_J_per_g_K": 0.147, "mean_on_site_force_constant_N_per_m": {"Pb": 41, "Te": 56}, "rms_displacement_along_one_axis_at_298_K_Å": {"Pb": 0.141, "Te": 0.112}, "rms_displacement_along_one_axis_at_0_K_Å": {"Pb": 0.042, "Te": 0.042}}, "measured": ["The measured heat capacity is 25.25 J/(K·mol of atoms), at 298 K (quoted by the CRC Handbook of Chemistry and Physics, 2000).", "The measured standard entropy is 55 J/(K·mol of atoms), at 298 K (quoted by the CRC Handbook of Chemistry and Physics, 2000).", "The measured highest zone-centre phonon that isn't an LO mode is 31.7 cm⁻¹, a transverse optical mode, at 300 K (quoted by Zhang et al., Physical Review B, 2009).", "A measured heat capacity is at constant pressure, and so tends to lie above one at constant volume. It also includes any share of the spins and of the conduction electrons.", "A measured entropy includes any share of the spins and of the conduction electrons, and what expansion adds, which a value at a fixed volume leaves out.", "A measured frequency includes anharmonicity, which a harmonic one leaves out, and a mode that the measurement doesn't see can lie higher.", "Measured: Debye temperature 125 K (cubic, single crystal).", "Measured: Debye temperature 130 K (calorimetric, average over 20-260 K).", "Measured: heat capacity 50.2 J/(mol K) (rocksalt, 300 K).", "Measured: heat capacity 50.5 J/(mol K) (298.15 K, evaluated compilation).", "Measured: heat capacity 50.5 J/(mol K) (298 K).", "Measured: highest zone-centre phonon 31.46 cm⁻¹ (rocksalt, 296 K, inelastic neutron scattering).", "Measured: highest zone-centre phonon 31.69 cm⁻¹ (300 K, zone-centre TO phonon).", "Measured: standard entropy 110 J/(mol K) (298.15 K, evaluated compilation).", "Measured: standard entropy 110 J/(mol K), or 55 J/(K·mol of atoms) (298.15 K, evaluated compilation).", "Measured: zone-centre LO phonon 114 cm⁻¹ (temperature-independent, neutron scattering and tunneling).", "Measured: zone-centre LO phonon 114 cm⁻¹ (unscreened LO frequency).", "Measured: zone-centre LO phonon 114 cm⁻¹ (NaCl type, 300 K)."], "structure": {"cell": {"a": 6.49}, "sites": [["Pb", "4a", 0, 0, 0], ["Te", "4b", 0.5, 0.5, 0.5]], "relaxed_in": "r²SCAN+rVV10", "starting_structure": "a calculated one from the Materials Project"}, "ground_state": {"method": "r²SCAN+rVV10", "program": "dft", "energy_above_hull_meV_per_atom": 0, "magnetic_order": "none"}, "notes_on_the_results": {"notes": ["The zone's boundary is listed only where a wave doubles the cell. The softest mode there has 87% of its kinetic energy on Pb and 13% on Te, and moves the atoms mostly across the wavevector. Pb moves furthest.", "The spectrum has no gap wider than 6 cm⁻¹.", "The remaining notes are on the crystal's structure and ground state.", "The crystal's relaxation began in space group Pnma with 8 atoms in the primitive cell, and ended within 0.03 Å of the higher symmetry of space group Fm-3m."]}, "run_times": {"this_property": ["r²SCAN+rVV10 single point, 6 runs: from 6 s (2 atoms, 8×8×8 k-mesh) to 25 s (4 atoms, 256 k-points) on 4 vCPUs (AMD EPYC), summing to 93 s.", "r²SCAN+rVV10 single point, 11 runs: from 10 s (8 atoms, 128 k-points) to 31 s (16 atoms, 64 k-points) on 16 vCPUs (AMD EPYC), summing to 4.0 min.", "r²SCAN DFPT permittivity and Born charges with their ground state (2 atoms, 7×7×7 k-mesh, 11×11×11 k-mesh for the density and further k-points of its own for the field's response): 52 s on 4 vCPUs (AMD EPYC).", "phonopy, phonon spectrum and thermal properties from given force constants (2 atoms): 2 s on 4 vCPUs (AMD EPYC).", "phonopy, phonon density of states from given force constants (2 atoms): 3 s on 4 vCPUs (AMD EPYC).", "phonopy, phonon dispersion from given force constants (2 atoms): 2 s on 4 vCPUs (AMD EPYC).", "Together these used 73 vCPU-minutes."]}}